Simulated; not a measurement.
{"formula": "K6OBr2Cl2", "space_group": "C2/m", "property": "relaxed structure and formation energy", "method": {"name": "r²SCAN+rVV10", "program": "dft"}, "notes": ["A learned potential took the relaxation's first steps, and DFT finished it. No distortion of lower symmetry was looked for, except any that an order of spins or orbitals brings, so the crystal may be unstable against one.", "The hull is built from a list of measured and predicted phases of these elements, in the same method. Most of those were relaxed by a learned potential and then loosely by DFT, which in a few left the potential's cell as it was.", "A label such as K1 counts that element's sites, in the structure's order.", "The formation energy is relative to bcc K, O₂ molecules, solid Br₂ and Cl₂ molecules.", "Our list of phases has no other structure of this formula, so none was compared.", "The gap in r²SCAN+rVV10 is typically 20 to 30% too narrow, by our tests."], "structure": {"cell": {"a": 7.776, "b": 12.718, "c": 7.76, "beta": 109.79}, "sites": [["K", "4i", 0.1991, 0, 0.7944], ["K", "8j", 0.2095, 0.1513, 0.2031], ["O", "2a", 0, 0, 0], ["Br", "4h", 0, 0.1829, 0.5], ["Cl", "4g", 0, 0.3428, 0]], "relaxed_in": "r²SCAN+rVV10", "before_relaxation": {"source": "a calculated one from the Alexandria database", "space_group": "C2/m", "cell": {"a": 7.947, "b": 13.014, "c": 7.968, "beta": 109.7}, "sites": [["K", "4i", 0.1975, 0, 0.7993], ["K", "8j", 0.207, 0.1529, 0.2026], ["O", "2a", 0, 0, 0], ["Br", "4h", 0, 0.1801, 0.5], ["Cl", "4g", 0, 0.3429, 0]]}}, "values": {"formation_energy_eV_per_atom": -1.845, "energy_above_hull_meV_per_atom": 42, "cohesive_energy_eV_per_atom": 3.11, "band_gap_eV": 1.81, "gap_is_direct": true, "least_direct_gap_eV": 1.81, "density_g_per_cm3": 2.21, "volume_Å3_per_atom": 32.82, "magnetic_order": "none", "dimensions_of_bonding": 3, "is_polar": false, "nearest_neighbours_Å": {"K–O": 2.57, "K–Cl": 3.05, "K–Br": 3.26}, "neighbours": {"K1": "1 O at 2.57 Å, 2 Cl at 3.08 Å and 2 Br at 3.26 Å [KOCl₂Br₂ square pyramid]", "K2": "1 O at 2.67 Å, 2 Cl at 3.05 and 3.16 Å and 2 Br at 3.27 and 3.37 Å [KOCl₂Br₂ square pyramid]", "O": "6 K (2 at 2.57 and 4 at 2.67 Å)", "Br": "6 K (2 at 3.26, 2 at 3.27 and 2 at 3.37 Å)", "Cl": "6 K (2 at 3.05, 2 at 3.08 and 2 at 3.16 Å)"}, "shortest_distances_of_other_pairs_Å": {"K–K": 3.69}, "lowest_mixture_of_other_formulas": [{"formula": "K6OBr4", "space_group": "R-3c", "share_of_atoms": 0.5, "formation_energy_eV_per_atom": -1.779, "structure_is_by_analogy": true}, {"formula": "KCl", "space_group": "Fm-3m", "share_of_atoms": 0.364, "formation_energy_eV_per_atom": -2.288, "structure_is_from": "the Materials Project"}, {"formula": "K2O", "space_group": "Fm-3m", "share_of_atoms": 0.136, "formation_energy_eV_per_atom": -1.214, "structure_is_from": "the Materials Project"}], "energy_above_that_mixture_meV_per_atom": 42}, "notes_on_the_results": {"notes": ["No moments survive from a start with parallel spins.", "The band gap is direct, at Γ. The valence bands are as high at the zone-boundary point k = (0, 1, 0), to within 0.01 eV. Here k is in the reciprocal axes of the conventional cell."], "on_the_method": {"known_error": "On compounds with a large volume per atom in our tests, it missed measured formation enthalpies by 0.06 eV per atom and volumes by 1.7% on average. Its competing phases and elements may have used any of our builds. Put on one zero, their energies agreed within 0.13 meV per atom in nine of ten, but about one magnetic run in fifty ended in another state."}}, "run_times": {"relaxation_and_ground_state": ["The learned potential PET-MAD, first guess at the structure, which DFT may not use (11 atoms): 13 s on 4 vCPUs (Intel Xeon).", "r²SCAN+rVV10 single point (11 atoms, 3×3×3 k-mesh, spin-polarised): 18 s on 4 vCPUs (Intel Xeon).", "r²SCAN+rVV10 single point (11 atoms, 5×5×5 k-mesh): 12 s on 16 vCPUs (Intel Xeon).", "r²SCAN+rVV10 relaxation (11 atoms, 3×3×3 k-mesh, 4 steps): 8 s on 16 vCPUs (Intel Xeon).", "r²SCAN+rVV10 single point with band energies (11 atoms, 3×3×3 k-mesh, bands at 73 k-points): 12 s on 16 vCPUs (Intel Xeon).", "r²SCAN+rVV10 single point with band energies (11 atoms, 3×3×3 k-mesh, bands at 11 k-points): 13 s on 4 vCPUs (Intel Xeon).", "Together these used 11 vCPU-minutes."]}}